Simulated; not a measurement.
{"formula": "K2SeO4", "space_group": "Pnma", "property": "infrared spectrum", "method": {"name": "r²SCAN, from the harmonic vibrations at Γ and the Born charges", "program": "dft", "known_error": "In our tests of r²SCAN on 200 measured infrared and Raman lines of 41 crystals, half of the frequencies were within 1.6% and nine in ten within 7%, soft ones worst, but no intensity was compared with a measurement."}, "notes": ["By symmetry, the optical modes are 13Ag + 8B1g + 13B2g + 8B3g, seen in Raman spectra alone; 12B1u + 7B2u + 12B3u, seen in infrared spectra alone; and 8Au, seen in neither.", "Only a few kinds of bond are examined in naming a mode's motion, so it may also stretch others.", "The lines are at their harmonic, transverse frequencies, and a negative one is imaginary. Stability away from Γ wasn't calculated. Intensities are areas, averaged over directions and for a mole of the formula as it's written. A relative one has the largest as 100, and is null where symmetry forbids the line. Brackets give the direction of the field that is absorbed. Only the main shares of the kinetic energy are given.", "The remaining notes are on the crystal's structure and ground state.", "The gap in r²SCAN is typically 20 to 30% too narrow, by our tests."], "caution": "Some of these results are doubtful; see the notes after them.", "values": {"infrared_active_lines": 31, "strongest_line_cm-1": 865, "its_intensity_km_per_mol": 434, "total_intensity_km_per_mol": 2051, "highest_polar_longitudinal_frequency_cm-1": 928, "lines": [{"frequency_cm-1": -21, "symmetry": "Au", "relative_intensity": null, "raman_active": false, "kinetic_energy": "O 62%, K 23%, Se 16%"}, {"frequency_cm-1": 33, "symmetry": "B3g", "relative_intensity": null, "raman_active": true, "kinetic_energy": "O 88%", "motion": "turns SeO₄ groups"}, {"frequency_cm-1": 36, "symmetry": "Ag", "relative_intensity": null, "raman_active": true, "kinetic_energy": "O 57%, K 25%, Se 18%"}, {"frequency_cm-1": 43, "symmetry": "B2u (∥ b)", "relative_intensity": 3, "raman_active": false, "kinetic_energy": "O 92%", "motion": "turns SeO₄ groups"}, {"frequency_cm-1": 48, "symmetry": "B1g", "relative_intensity": null, "raman_active": true, "kinetic_energy": "O 52%, Se 30%, K 18%"}, {"frequency_cm-1": 55, "symmetry": "B1u (∥ c)", "relative_intensity": 0, "raman_active": false, "kinetic_energy": "Se 38%, O 33%, K 30%", "motion": "shifts SeO₄ groups"}, {"frequency_cm-1": 61, "symmetry": "B3g", "relative_intensity": null, "raman_active": true, "kinetic_energy": "O 55%, K 33%"}, {"frequency_cm-1": 64, "symmetry": "Au", "relative_intensity": null, "raman_active": false, "kinetic_energy": "O 60%, K 26%"}, {"frequency_cm-1": 71, "symmetry": "B2g", "relative_intensity": null, "raman_active": true, "kinetic_energy": "K 54%, O 36%"}, {"frequency_cm-1": 74, "symmetry": "B1g", "relative_intensity": null, "raman_active": true, "kinetic_energy": "O 76%, K 20%", "motion": "turns SeO₄ groups"}, {"frequency_cm-1": 77, "symmetry": "Ag", "relative_intensity": null, "raman_active": true, "kinetic_energy": "Se 46%, O 31%, K 24%", "motion": "shifts SeO₄ groups"}, {"frequency_cm-1": 81, "symmetry": "B2u (∥ b)", "relative_intensity": 0, "raman_active": false, "kinetic_energy": "O 86%", "motion": "turns SeO₄ groups"}, {"frequency_cm-1": 84, "symmetry": "B3u (∥ a)", "relative_intensity": 0, "raman_active": false, "kinetic_energy": "K 70%, O 20%"}, {"frequency_cm-1": 85, "symmetry": "B3g", "relative_intensity": null, "raman_active": true, "kinetic_energy": "O 38%, K 32%, Se 30%"}, {"frequency_cm-1": 89, "symmetry": "B2g", "relative_intensity": null, "raman_active": true, "kinetic_energy": "Se 51%, O 36%", "motion": "shifts SeO₄ groups"}, {"frequency_cm-1": 90, "symmetry": "Ag", "relative_intensity": null, "raman_active": true, "kinetic_energy": "K 87%"}, {"frequency_cm-1": 92, "symmetry": "B1u (∥ c)", "relative_intensity": 12, "raman_active": false, "kinetic_energy": "K 76%"}, {"frequency_cm-1": 93, "symmetry": "B1g", "relative_intensity": null, "raman_active": true, "kinetic_energy": "K 81%, O 15%"}, {"frequency_cm-1": 97, "symmetry": "Au", "relative_intensity": null, "raman_active": false, "kinetic_energy": "O 78%", "motion": "turns SeO₄ groups"}, {"frequency_cm-1": 98, "symmetry": "B1u (∥ c)", "relative_intensity": 0, "raman_active": false, "kinetic_energy": "O 91%", "motion": "turns SeO₄ groups"}, {"frequency_cm-1": 99, "symmetry": "B2g", "relative_intensity": null, "raman_active": true, "kinetic_energy": "K 52%, Se 29%, O 19%"}, {"frequency_cm-1": 103, "symmetry": "Ag", "relative_intensity": null, "raman_active": true, "kinetic_energy": "O 42%, K 29%, Se 29%"}, {"frequency_cm-1": 104, "symmetry": "B3u (∥ a)", "relative_intensity": 1, "raman_active": false, "kinetic_energy": "O 67%, K 28%", "motion": "turns SeO₄ groups"}, {"frequency_cm-1": 105, "symmetry": "Au", "relative_intensity": null, "raman_active": false, "kinetic_energy": "K 76%, O 17%"}, {"frequency_cm-1": 105, "symmetry": "B2u (∥ b)", "relative_intensity": 16, "raman_active": false, "kinetic_energy": "K 75%"}, {"frequency_cm-1": 109, "symmetry": "B3u (∥ a)", "relative_intensity": 0, "raman_active": false, "kinetic_energy": "O 40%, Se 35%, K 25%", "motion": "shifts SeO₄ groups"}, {"frequency_cm-1": 110, "symmetry": "B2g", "relative_intensity": null, "raman_active": true, "kinetic_energy": "O 64%, K 30%", "motion": "turns SeO₄ groups"}, {"frequency_cm-1": 113, "symmetry": "B3g", "relative_intensity": null, "raman_active": true, "kinetic_energy": "K 77%"}, {"frequency_cm-1": 120, "symmetry": "B1g", "relative_intensity": null, "raman_active": true, "kinetic_energy": "O 60%, K 23%, Se 17%"}, {"frequency_cm-1": 122, "symmetry": "Ag", "relative_intensity": null, "raman_active": true, "kinetic_energy": "K 83%"}, {"frequency_cm-1": 130, "symmetry": "Au", "relative_intensity": null, "raman_active": false, "kinetic_energy": "K 68%, O 30%"}, {"frequency_cm-1": 133, "symmetry": "B3u (∥ a)", "relative_intensity": 0, "raman_active": false, "kinetic_energy": "K 91%"}, {"frequency_cm-1": 141, "symmetry": "B1u (∥ c)", "relative_intensity": 9, "raman_active": false, "kinetic_energy": "K 77%"}, {"frequency_cm-1": 141, "symmetry": "B3u (∥ a)", "relative_intensity": 2, "raman_active": false, "kinetic_energy": "K 85%"}, {"frequency_cm-1": 141, "symmetry": "B2u (∥ b)", "relative_intensity": 11, "raman_active": false, "kinetic_energy": "K 67%, O 28%"}, {"frequency_cm-1": 142, "symmetry": "B2g", "relative_intensity": null, "raman_active": true, "kinetic_energy": "K 70%, O 16%"}, {"frequency_cm-1": 143, "symmetry": "B3g", "relative_intensity": null, "raman_active": true, "kinetic_energy": "O 51%, K 49%"}, {"frequency_cm-1": 146, "symmetry": "Ag", "relative_intensity": null, "raman_active": true, "kinetic_energy": "K 76%, O 24%"}, {"frequency_cm-1": 147, "symmetry": "B1g", "relative_intensity": null, "raman_active": true, "kinetic_energy": "K 58%, O 41%"}, {"frequency_cm-1": 156, "symmetry": "B1u (∥ c)", "relative_intensity": 7, "raman_active": false, "kinetic_energy": "K 74%, O 16%"}, {"frequency_cm-1": 157, "symmetry": "B2g", "relative_intensity": null, "raman_active": true, "kinetic_energy": "K 84%"}, {"frequency_cm-1": 158, "symmetry": "B3u (∥ a)", "relative_intensity": 25, "raman_active": false, "kinetic_energy": "K 64%, Se 19%, O 17%"}, {"frequency_cm-1": 159, "symmetry": "Ag", "relative_intensity": null, "raman_active": true, "kinetic_energy": "K 73%"}, {"frequency_cm-1": 171, "symmetry": "B1u (∥ c)", "relative_intensity": 0, "raman_active": false, "kinetic_energy": "K 98%"}, {"frequency_cm-1": 175, "symmetry": "B2g", "relative_intensity": null, "raman_active": true, "kinetic_energy": "K 93%"}, {"frequency_cm-1": 322, "symmetry": "Ag", "relative_intensity": null, "raman_active": true, "kinetic_energy": "O 99%", "motion": "bends SeO₄ groups"}, {"frequency_cm-1": 323, "symmetry": "Au", "relative_intensity": null, "raman_active": false, "kinetic_energy": "O 100%", "motion": "bends SeO₄ groups"}, {"frequency_cm-1": 323, "symmetry": "B2u (∥ b)", "relative_intensity": 0, "raman_active": false, "kinetic_energy": "O 100%", "motion": "bends SeO₄ groups"}, {"frequency_cm-1": 326, "symmetry": "B3u (∥ a)", "relative_intensity": 0, "raman_active": false, "kinetic_energy": "O 100%", "motion": "bends SeO₄ groups"}, {"frequency_cm-1": 331, "symmetry": "B2g", "relative_intensity": null, "raman_active": true, "kinetic_energy": "O 99%", "motion": "bends SeO₄ groups"}, {"frequency_cm-1": 332, "symmetry": "B1g", "relative_intensity": null, "raman_active": true, "kinetic_energy": "O 100%", "motion": "bends SeO₄ groups"}, {"frequency_cm-1": 335, "symmetry": "B1u (∥ c)", "relative_intensity": 0, "raman_active": false, "kinetic_energy": "O 99%", "motion": "bends SeO₄ groups"}, {"frequency_cm-1": 335, "symmetry": "B3g", "relative_intensity": null, "raman_active": true, "kinetic_energy": "O 100%", "motion": "bends SeO₄ groups"}, {"frequency_cm-1": 393, "symmetry": "B1u (∥ c)", "relative_intensity": 26, "raman_active": false, "kinetic_energy": "O 73%, Se 26%", "motion": "bends SeO₄ groups"}, {"frequency_cm-1": 396, "symmetry": "Au", "relative_intensity": null, "raman_active": false, "kinetic_energy": "O 74%, Se 26%", "motion": "bends SeO₄ groups"}, {"frequency_cm-1": 396, "symmetry": "B2u (∥ b)", "relative_intensity": 28, "raman_active": false, "kinetic_energy": "O 73%, Se 26%", "motion": "bends SeO₄ groups"}, {"frequency_cm-1": 401, "symmetry": "Ag", "relative_intensity": null, "raman_active": true, "kinetic_energy": "O 76%, Se 24%", "motion": "bends SeO₄ groups"}, {"frequency_cm-1": 406, "symmetry": "B3u (∥ a)", "relative_intensity": 34, "raman_active": false, "kinetic_energy": "O 75%, Se 24%", "motion": "bends SeO₄ groups"}, {"frequency_cm-1": 407, "symmetry": "B2g", "relative_intensity": null, "raman_active": true, "kinetic_energy": "O 77%, Se 22%", "motion": "bends SeO₄ groups"}, {"frequency_cm-1": 407, "symmetry": "B3g", "relative_intensity": null, "raman_active": true, "kinetic_energy": "O 77%, Se 23%", "motion": "bends SeO₄ groups"}, {"frequency_cm-1": 410, "symmetry": "B1g", "relative_intensity": null, "raman_active": true, "kinetic_energy": "O 76%, Se 23%", "motion": "bends SeO₄ groups"}, {"frequency_cm-1": 415, "symmetry": "B1u (∥ c)", "relative_intensity": 0, "raman_active": false, "kinetic_energy": "O 76%, Se 22%", "motion": "bends SeO₄ groups"}, {"frequency_cm-1": 417, "symmetry": "B3u (∥ a)", "relative_intensity": 0, "raman_active": false, "kinetic_energy": "O 81%, Se 19%", "motion": "bends SeO₄ groups"}, {"frequency_cm-1": 423, "symmetry": "Ag", "relative_intensity": null, "raman_active": true, "kinetic_energy": "O 78%, Se 21%", "motion": "bends SeO₄ groups"}, {"frequency_cm-1": 435, "symmetry": "B2g", "relative_intensity": null, "raman_active": true, "kinetic_energy": "O 80%, Se 19%", "motion": "bends SeO₄ groups"}, {"frequency_cm-1": 841, "symmetry": "B1u (∥ c)", "relative_intensity": 13, "raman_active": false, "kinetic_energy": "O 96%", "motion": "stretches Se–O"}, {"frequency_cm-1": 841, "symmetry": "Ag", "relative_intensity": null, "raman_active": true, "kinetic_energy": "O 93%", "motion": "stretches Se–O"}, {"frequency_cm-1": 842, "symmetry": "B3u (∥ a)", "relative_intensity": 8, "raman_active": false, "kinetic_energy": "O 98%", "motion": "stretches Se–O symmetrically"}, {"frequency_cm-1": 843, "symmetry": "B2g", "relative_intensity": null, "raman_active": true, "kinetic_energy": "O 97%", "motion": "stretches Se–O"}, {"frequency_cm-1": 854, "symmetry": "Ag", "relative_intensity": null, "raman_active": true, "kinetic_energy": "O 85%, Se 15%", "motion": "stretches Se–O"}, {"frequency_cm-1": 861, "symmetry": "B1u (∥ c)", "relative_intensity": 79, "raman_active": false, "kinetic_energy": "O 82%, Se 18%", "motion": "stretches Se–O antisymmetrically"}, {"frequency_cm-1": 864, "symmetry": "Au", "relative_intensity": null, "raman_active": false, "kinetic_energy": "O 79%, Se 21%", "motion": "stretches Se–O antisymmetrically"}, {"frequency_cm-1": 864, "symmetry": "B3g", "relative_intensity": null, "raman_active": true, "kinetic_energy": "O 79%, Se 21%", "motion": "stretches Se–O antisymmetrically"}, {"frequency_cm-1": 865, "symmetry": "B2u (∥ b)", "relative_intensity": 100, "raman_active": false, "kinetic_energy": "O 79%, Se 21%", "motion": "stretches Se–O antisymmetrically"}, {"frequency_cm-1": 866, "symmetry": "B2g", "relative_intensity": null, "raman_active": true, "kinetic_energy": "O 81%, Se 19%", "motion": "stretches Se–O antisymmetrically"}, {"frequency_cm-1": 867, "symmetry": "B1g", "relative_intensity": null, "raman_active": true, "kinetic_energy": "O 79%, Se 21%", "motion": "stretches Se–O antisymmetrically"}, {"frequency_cm-1": 884, "symmetry": "B3u (∥ a)", "relative_intensity": 94, "raman_active": false, "kinetic_energy": "O 81%, Se 19%", "motion": "stretches Se–O antisymmetrically"}, {"frequency_cm-1": 892, "symmetry": "Ag", "relative_intensity": null, "raman_active": true, "kinetic_energy": "O 78%, Se 22%", "motion": "stretches Se–O antisymmetrically"}, {"frequency_cm-1": 897, "symmetry": "B1u (∥ c)", "relative_intensity": 1, "raman_active": false, "kinetic_energy": "O 80%, Se 20%", "motion": "stretches Se–O antisymmetrically"}, {"frequency_cm-1": 901, "symmetry": "B3u (∥ a)", "relative_intensity": 0, "raman_active": false, "kinetic_energy": "O 79%, Se 21%", "motion": "stretches Se–O antisymmetrically"}, {"frequency_cm-1": 904, "symmetry": "B2g", "relative_intensity": null, "raman_active": true, "kinetic_energy": "O 78%, Se 22%", "motion": "stretches Se–O antisymmetrically"}]}, "structure": {"cell": {"a": 7.628, "b": 5.954, "c": 10.422}, "sites": [["K", "4c", 0.0043, 0.25, 0.2055], ["K", "4c", 0.3353, 0.25, 0.9183], ["Se", "4c", 0.2774, 0.25, 0.5795], ["O", "4c", 0.192, 0.25, 0.4336], ["O", "4c", 0.4922, 0.25, 0.5738], ["O", "8d", 0.2068, 0.024, 0.655]], "relaxed_in": "r²SCAN", "starting_structure": "a measured one from the Crystallography Open Database"}, "ground_state": {"method": "r²SCAN", "program": "dft", "energy_above_hull_meV_per_atom": 0, "magnetic_order": "none"}, "notes_on_the_results": {"notes": ["The second strongest line, at 884 cm⁻¹, is 94% as strong as the strongest, so a small error could make them change places.", "The Born charges, as means over directions and each element's atoms, are 1.22 for K, 3.01 for Se and −1.36 for O. A line's dipole needn't follow from the mean Born charges, since their principal values run from −2.01 to −0.99 for O.", "The lowest vibration at Γ, at 21i cm⁻¹, is too near zero to tell whether the crystal would distort."]}, "run_times": {"this_property": ["r²SCAN DFPT Γ-point phonons, permittivity and Born charges with their ground state (28 atoms, 24 k-points, further k-points of its own for the field's response): 93 s on 16 vCPUs (AMD EPYC)."]}}